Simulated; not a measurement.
{"material": "perovskite SrTiO₃ with 1 Ba for Sr in 4 formula units, as a (001) film at −1% biaxial strain", "wanted": "its permittivity, soft modes and gap, as a capacitor's dielectric", "series": ["perovskite SrTiO₃ with n times 1 Ba for Sr, with its cations in a quasi-random order, as a (001) film at −1% biaxial strain: the share changes", "perovskite SrTiO₃ with 1 Ba for Sr in 4 formula units, as a (001) film under biaxial strain: the strain changes", "perovskite SrTiO₃ with n times 1 Ba for Sr, in the lowest arrangement found, as a (001) film at −1% biaxial strain: the share changes"], "method": "Plane-wave PAW DFT in VASP 6.6.1 (a patched build, r10), at 0 K and without spin, in a neutral periodic cell, Sr₃BaTi₄O₁₂. It has a cutoff of 600 eV, mostly the GW potentials, a correction for Pulay stress, and 16 k-points, moved a quarter of a step off Γ. The learned potential PET-MAD searched for distortions from 33 shaken starts, and PBEsol relaxed its lowest minimum. Each functional relaxed the atoms and the lattice itself, and went on downhill wherever a vibration at Γ was unstable, alone or with a strain, whose stiffness was taken from the learned potential. So only distortions with this cell's period were tried. The film is a bulk cell with no surfaces, which can stretch and shear out of its plane. Its strain is counted from the stress-free cell's lattice in the same functional, made cubic at its own volume, and is positive in tension. Force constants are by central differences: along all 57 directions in PBEsol, and along the soft and polar ones (12 in r²SCAN+rVV10 and 13 in the LDA) in the others, with PBEsol's between the rest. Optical permittivities and Born charges are by perturbation theory, which VASP doesn't have for meta-GGAs. So each permittivity that is labelled r²SCAN+rVV10 has that functional's structure and forces, but PBEsol's optical part and Born charges on that structure. For fields of 1 MV/cm, the atoms are relaxed at fixed strain under the field's forces on their zero-field Born charges, with the symmetry that the field leaves. Gaps are on a finer mesh through Γ. A hybrid's is for the r²SCAN+rVV10 structure, as PBEsol's gap there plus the hybrid's change from it on a coarse mesh. The dielectric-dependent hybrid is PBE0 with its share of exact exchange set to 1 over PBEsol's mean optical permittivity there.", "definitions": "Permittivities are relative and at fixed strain, for one domain with classical ions at 0 K, and have no part from moving walls, hopping defects or carriers. a, b and c are the conventional axes of the ideal perovskite structure, as this cell deforms them. Where it shears them, values along a, b and c are along the three perpendicular directions that lie nearest to them. A mean is a third of the trace. A numerical range is for every force constant being 0.1 eV/Å² stiffer or softer, and a permittivity is given as over a value where a direction that carries a dipole is too flat to resolve. The permittivity between two fields is the change in electric displacement over the change in field, each applied to the relaxed cell. An axis's soft mode is the lowest transverse vibration that gives at least a tenth of the ions' permittivity along it, or else the one that gives most. Where several give about a tenth, a slight change in the forces can change which that is. Even with no strain, a film's plane can split equal vibrations, and so their share. A negative frequency is an imaginary one. A polar distortion is one that allows a polarisation which the ions on their ideal sites wouldn't, and may be only a dopant's off-centring. Shifts are from the nearest ideal sites, less the anions' mean shift. Their polarisation has no part from the electrons, and includes that of the atoms that move around a dopant or vacancy, which isn't ferroelectricity. Space groups hold within 0.012 Å, and coordinations are Hoppe's effective ones. A cell's framework is the bonds of the cations on Ti's sites, up to 1.3 times each one's mean length. The cell counts as its phase while it keeps most of the ideal framework's bonds, gains few others, and keeps roughly its shape, so it may be tilted, distorted, or rebuilt around a dopant.", "known_errors": ["Against measurements, where the first method is judged by marks that were set beforehand. In these checks alone, a cell with any polar distortion counts as having a 1/ε of 0, since none of the measured crystals is ferroelectric.", "1/ε of titanates and KTaO₃ at room temperature, in r²SCAN+rVV10, PBEsol and the LDA: 5 values are off by a mean 46%, 61% and 32%, or with signs −43%, −61% and −12% (mark 20%). That misses. Scored again afterwards, with each polar cell's own permittivity: 5 values are off by a mean 36%, 42% and 32%, or with signs −33%, −41% and −12%.", "1/ε of rutile, titanates and BaZrO₃ under 50 K, in r²SCAN+rVV10, PBEsol and the LDA: 6 values are off by a mean 32%, 49% and 31%, or with signs −27%, −49% and −2.7% (mark 20%). That misses.", "1/ε between undoped oxides or their axes, in r²SCAN+rVV10, PBEsol and the LDA: 20 changes are off by 23%, 24% and 26% of their mean size (mark 50%); the sign is right in 20, 20 and 20 of 20 (mark 80%). That passes. Scored again afterwards, with each polar cell's own permittivity: 20 changes are off by 24%, 26% and 26% of their mean size; the sign is right in 20, 19 and 20 of 20.", "1/ε with doping or alloying, in rutile, perovskites and MgO, where Al in rutile has only a sign, in r²SCAN+rVV10, PBEsol and the LDA: 7 changes are off by 132%, 122% and 136% of their mean size (mark 50%); the sign is right in 8, 5 and 7 of 10 (mark 80%). That misses. Scored again afterwards, with each polar cell's own permittivity: 7 changes are off by 62%, 72% and 63% of their mean size; the sign is right in 8, 6 and 7 of 10.", "Whether a crystal, alloy or strained film is ferroelectric when cold, in r²SCAN+rVV10, PBEsol and the LDA: it's right in 17, 15 and 17 of 19 (mark 80%). That passes.", "Anatase's soft mode under strain, with no measurement on strained rutile, in r²SCAN+rVV10, PBEsol and the LDA: 3 changes are off by 113%, 121% and 62% of their mean size (mark 50%); the sign is right in 3, 3 and 3 of 3 (mark 100%). That misses.", "SrTiO₃'s permittivity between ±1 MV/cm at room temperature, from a fit that is probably extrapolated, and which of two directions in rutile a field lowers more, in r²SCAN+rVV10, PBEsol and the LDA: 1 value is off by 39%, 54% and 17%, or with signs 39%, 54% and 17% (mark 30%); the sign is right in 1, 1 and 1 of 1 (mark 100%). That misses.", "Undoped oxides' soft modes at room temperature, in r²SCAN+rVV10, PBEsol and the LDA: 11 values are off by a mean 17%, 27% and 15%, or with signs −14%, −27% and −9% (mark 15%). That misses.", "Lattice constants from rutile to RuO₂, IrO₂ and SnO₂, in r²SCAN+rVV10, PBEsol and the LDA: 6 changes are off by 10%, 17% and 16% of their mean size (mark 20%); the sign is right in 6, 6 and 6 of 6 (mark 100%). That passes.", "Undoped oxides' lattice constants at room temperature, in r²SCAN+rVV10, PBEsol and the LDA: 12 values are off by a mean 0.2%, 0.3% and 1.2%, or with signs −0.2%, −0.3% and −1.2% (mark 0.5%). That passes.", "Undoped oxides' optical permittivity, which for the first method is PBEsol's on its structure, in r²SCAN+rVV10, PBEsol and the LDA: 7 values are off by a mean 15%, 16% and 15%, or with signs 15%, 16% and 15% (mark 10%). That misses.", "Undoped oxides' gaps, mostly optical ones, in HSE06, the dielectric-dependent hybrid, r²SCAN+rVV10, PBEsol and the LDA: 18 values are off by a mean 8%, 6%, 29%, 42% and 40%, or with signs −2.6%, 3.0%, −29%, −42% and −40% (mark 10%); 11 changes are off by 38%, 20%, 38%, 48% and 43% of their mean size (mark 50%); the sign is right in 10, 11, 10, 9 and 10 of 11 (mark 80%). That passes.", "Undoped SrTiO₃ is slightly ferroelectric here in r²SCAN+rVV10 and PBEsol, but not in the LDA, so a change that undoes this can raise its permittivity. The real crystal isn't polar even when cold, because of its ions' quantum motion, which is left out here.", "A ferroelectric cell's permittivity is that of one frozen domain. So a dopant or strain that makes it more polar can lower it here, and yet raise it at room temperature, by bringing the Curie point nearer. No such permittivity has a check against measurements.", "A finer k-mesh moved a soft mode's force constant by up to 0.1 eV/Å² in rutile, anatase and SrTiO₃, which is about 3% of a permittivity of 100, and 30% of one of 1,000. Equivalent axes can differ by as much. Four cases were repeated whole on finer meshes, which moved their gaps by under 1%.", "In the first 63 repeats in Quantum ESPRESSO, with other potentials, PBEsol's 1/ε differed by a median 3%. Soft crystals differed more: KTaO₃'s permittivity was about 330 here and 2,500 there, and BaO's 109 and 75.", "A doped cell is one arrangement, and not an average over them. So the arrangement, and the cell's shape, can decide the sign of a change, and of a trend with the share.", "The learned potential slightly favours polar forms. Of the first 135 cells that were searched again from another seed, two ended lower, by 1 and 4 meV per formula unit. "], "doubts": ["Some of these results are doubtful; see the notes after them."], "static_permittivity_normal_to_the_film": {"r²SCAN+rVV10": 56.2, "PBEsol": 53.9, "LDA": 108}, "static_permittivity_along_a_b_c": {"r²SCAN+rVV10": [260, 260, 56.2], "PBEsol": [342, 342, 53.9], "LDA": [192, 248, 108]}, "mean_static_permittivity": {"r²SCAN+rVV10": 192, "PBEsol": 246, "LDA": 182}, "optical_permittivity_along_a_b_c": {"PBEsol on the r²SCAN+rVV10 structure": [6.31, 6.31, 5.83], "PBEsol": [6.28, 6.28, 5.78], "LDA": [6.39, 6.37, 6.05]}, "normal to the film": {"static_permittivity's_numerical_range": {"r²SCAN+rVV10": [54.9, 57.7], "PBEsol": [52.5, 55.4], "LDA": [98.1, 129]}, "permittivity_between_fields_of_±1_MV_per_cm": {"r²SCAN+rVV10": 61.5, "PBEsol": 56.6, "LDA": 309}, "polarisation_gained_in_each_field_uC_per_cm2": {"r²SCAN+rVV10": [6.45, 4.27], "PBEsol": [5.74, 4.1], "LDA": [47.14, 7.45]}, "energy_stored_in_each_field_J_per_cm3": {"r²SCAN+rVV10": [3.57, 2.03], "PBEsol": [3.09, 1.96], "LDA": [3.54, 3.48]}}, "soft_mode_along_a_b_c_per_cm": {"r²SCAN+rVV10": [72, 72, 132], "PBEsol": [45, 45, 123], "LDA": [107, 45, 59]}, "its_share_of_the_ions'_permittivity": {"r²SCAN+rVV10": [0.17, 0.17, 0.12], "PBEsol": [0.17, 0.17, 0.14], "LDA": [0.63, 0.28, 0.24]}, "the_cell's_lowest_and_highest_optical_vibration_per_cm": {"PBEsol": [29, 826]}, "gap_eV": {"r²SCAN+rVV10": 2.28, "PBEsol": 1.87, "LDA": 1.93, "HSE06": 3.4, "dielectric-dependent hybrid": 3.35}, "dielectric-dependent_hybrid's_share_of_exact_exchange": 0.163, "space_group": {"r²SCAN+rVV10": "P4mm, with a polar distortion", "PBEsol": "P4mm, with a polar distortion", "LDA": "Cmm2, with a polar distortion"}, "a_b_c_A": {"r²SCAN+rVV10": [3.885, 3.885, 3.969], "PBEsol": [3.879, 3.879, 3.965], "LDA": [3.84, 3.84, 3.917]}, "angles_deg": {"r²SCAN+rVV10": [90.0, 90.0, 90.0], "PBEsol": [90.0, 90.0, 90.0], "LDA": [90.0, 90.0, 90.0]}, "volume_per_formula_unit_A3": {"r²SCAN+rVV10": 59.9, "PBEsol": 59.66, "LDA": 57.78}, "mean_polar_shift_of_Ti_along_a_b_c_A": {"r²SCAN+rVV10": [0.0, 0.0, -0.112], "PBEsol": [0.0, 0.0, -0.122], "LDA": [0.0, 0.0, -0.084]}, "polarisation_of_the_ions'_shifts_by_formal_charges_uC_per_cm2": {"r²SCAN+rVV10": 16.4, "PBEsol": 18.5, "LDA": 12.7}, "mean_angle_at_the_anions_that_join_octahedra_deg": {"r²SCAN+rVV10": 175.7, "PBEsol": 175.2, "LDA": 174.8}, "saddles_that_it_left": {"LDA": ["P4mm, with a vibration of 43i per cm, for a gain of 0.54 meV per formula unit"]}, "as_a_film": {"normal_along_a_b_c": [0.0, 0.0, 1.0], "mean_stress_in_the_plane_GPa": {"r²SCAN+rVV10": -2.9, "PBEsol": -2.6, "LDA": -3.4}, "energy_over_the_stress-free_cell_meV_per_formula_unit": {"r²SCAN+rVV10": 9.5, "PBEsol": 8.2, "LDA": 12.4}}, "what_explains_them_in_r²SCAN+rVV10": {"by_element": {"Ba": {"mean_bond_A": 2.786, "shortest_bond_A": 2.748, "coordination": 11.9, "largest_shift_A": 0.06, "mean_PBEsol_born_charge_along_a_b_c_e": [2.75, 2.75, 2.78]}, "Sr": {"mean_bond_A": 2.754, "shortest_bond_A": 2.686, "coordination": 11.9, "largest_shift_A": 0.1, "mean_PBEsol_born_charge_along_a_b_c_e": [2.56, 2.56, 2.6]}, "Ti": {"mean_bond_A": 1.943, "shortest_bond_A": 1.853, "coordination": 5.8, "largest_shift_A": 0.13, "mean_PBEsol_born_charge_along_a_b_c_e": [7.21, 7.21, 6.28]}, "O": {"largest_shift_A": 0.04, "mean_PBEsol_born_charge_along_a_b_c_e": [-3.27, -3.27, -2.98]}}, "framework's_bonds": {"ideal": 24, "lost": 0, "new": 0}, "valence_edge": {"over_the_mean_potential_at_the_oxygen_cores_eV": 122.27, "elements'_shares": {"O": 0.99}}, "conduction_edge": {"over_the_mean_potential_at_the_oxygen_cores_eV": 124.55, "elements'_shares": {"Ti": 0.95}}}, "changes": {"from": "perovskite SrTiO₃ with 1 Ba for Sr in 4 formula units, as a (001) film at 0% biaxial strain", "1000 over the static permittivity normal to the film": {"r²SCAN+rVV10": 13.8, "PBEsol": 13.8, "LDA": 7.5, "methods_agree_on_the_sign": "yes"}, "1000 over the mean static permittivity": {"r²SCAN+rVV10": 0.6, "PBEsol": -1.2, "LDA": 3.3, "methods_agree_on_the_sign": "no"}, "the permittivity between fields of ±1 MV/cm normal to the film": {"r²SCAN+rVV10": -191.5, "PBEsol": -210.4, "LDA": 73.0, "methods_agree_on_the_sign": "no"}, "the gap, in eV": {"r²SCAN+rVV10": -0.12, "PBEsol": -0.16, "LDA": 0.03, "HSE06": -0.11, "dielectric-dependent hybrid": -0.1, "methods_agree_on_the_sign": "no"}}, "r²SCAN+rVV10_structure": {"cell_A": [[3.885, 3.885, 0.0], [3.885, -3.885, 0.0], [0.0, 0.0, -7.937]], "fractional_positions": {"Ba": "0.0000 0.0000 0.5032", "Sr": "0.0000 0.0000 0.0061; 0.5000 0.5000 0.5075; 0.5000 0.5000 0.0058", "Ti": "0.0000 0.5000 0.7620; 0.0000 0.5000 0.2563; 0.5000 0.0000 0.7620; 0.5000 0.0000 0.2563", "O": "0.0000 0.5000 0.4934; 0.0000 0.5000 0.9955; 0.2523 0.2523 0.7498; 0.5000 0.0000 0.4934; 0.2513 0.2513 0.2410; 0.5000 0.0000 0.9955; 0.2523 0.7477 0.7498; 0.2513 0.7487 0.2410; 0.7477 0.2523 0.7498; 0.7477 0.7477 0.7498; 0.7487 0.2513 0.2410; 0.7487 0.7487 0.2410"}}, "notes_on_the_results": {"doubts": ["The dopants have one of several orientations to the film, the same at every strain. In the stress-free cell, PBEsol's permittivity is 383 normal to this plane, and 145 to 383 over the planes that are equivalent without dopants or distortions.", "In the LDA a field of 1 MV/cm seems to switch the cell to another polarisation or form, which may even lie slightly lower, so the permittivity between the fields includes that jump, and may not be reversible.", "In r²SCAN+rVV10, PBEsol and the LDA the cell is polar, so its permittivity may be a frozen ferroelectric's, and far from that at room temperature.", "In PBEsol a vibration is so flat that the space group, and the directions of any tilts or polarisation, aren't settled."]}, "run_times": ["a search with the learned potential PET-MAD, 2 runs (20 atoms): 72 to 78 s each on 16 vCPUs (Intel Xeon).", "PBEsol relaxation in VASP, 4 runs (20 atoms): 145 to 312 s each on 16 vCPUs (AMD EPYC).", "PBEsol forces on displaced atoms in VASP, 6 runs (20 atoms): 525 to 1,272 s each on 16 vCPUs (AMD EPYC, Intel Xeon).", "r²SCAN+rVV10 relaxation in VASP, 2 runs (20 atoms): 1,062 to 1,082 s each on 16 vCPUs (AMD EPYC, Intel Xeon).", "PBEsol permittivity and Born charges by perturbation theory in VASP, 3 runs (20 atoms): 724 to 1,253 s each on 16 vCPUs (AMD EPYC, Intel Xeon).", "r²SCAN+rVV10 forces on displaced atoms in VASP, 6 runs (20 atoms): 547 to 795 s each on 16 vCPUs (AMD EPYC, Intel Xeon).", "r²SCAN+rVV10 relaxation under constant forces in VASP, 2 runs (20 atoms): 801 to 922 s each on 16 vCPUs (AMD EPYC).", "r²SCAN+rVV10 levels on a fine mesh in VASP (20 atoms): 261 s on 16 vCPUs (Intel Xeon).", "PBEsol relaxation under constant forces in VASP, 2 runs (20 atoms): 241 to 302 s each on 16 vCPUs (AMD EPYC).", "PBEsol levels on a fine mesh in VASP, 3 runs (20 atoms): 174 to 218 s each on 16 vCPUs (AMD EPYC).", "LDA relaxation in VASP, 3 runs (20 atoms): 279 to 547 s each on 16 vCPUs (AMD EPYC, Intel Xeon).", "LDA forces on displaced atoms in VASP, 5 runs (20 atoms): 140 to 721 s each on 16 vCPUs (AMD EPYC, Intel Xeon).", "LDA permittivity and Born charges by perturbation theory in VASP (20 atoms): 399 s on 16 vCPUs (Intel Xeon).", "LDA relaxation under constant forces in VASP, 2 runs (20 atoms): 182 to 483 s each on 16 vCPUs (Intel Xeon).", "LDA levels on a fine mesh in VASP (20 atoms): 201 s on 16 vCPUs (AMD EPYC).", "HSE06 single point in VASP, 2 runs (20 atoms): 311 to 339 s each on 32 vCPUs (AMD EPYC, Intel Xeon).", "dielectric-dependent hybrid single point in VASP (20 atoms): 321 s on 32 vCPUs (Intel Xeon)."]}